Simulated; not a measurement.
{"fragment": "C2H5", "formula": "C2H5", "covered_by": "CH2CHCHCH2*, 2 in the cell, or 1.8 a nm²", "face": "Mo(110)", "about": "Part of a network of reactions for the thermal atomic layer deposition of Mo on itself. The slab was cut from the crystal at rev-vdW-DF2's lattice (a = 3.149 Å), and is 6.7 Å thick, with its lowest 50% of atoms held. In rev-vdW-DF2's tests of this slab with Cl, CO and an adatom, a finer k-mesh than the energies' moved an energy of adsorption by up to 0.03 eV (1.5%), a wider cell (where the site was the same) by 0.02 eV (0.8%), and more held layers by 0.02 eV (0.9%), where the percentages are of those energies' mean size. ", "method": "Plane-wave PAW DFT in our DFT code. rev-vdW-DF2 made the structures and vibrations, from starts that learned potentials proposed, and r²SCAN+rVV10, optB88-vdW and RPBE are single points on those structures. optB88-vdW is close kin to rev-vdW-DF2, so their agreement shows little. RPBE has no dispersion, so it binds large fragments too weakly, to the slab and to each other. A star marks what is adsorbed. Energies are electronic, with no zero-point energy unless they say so. PET-MAD ran with D3 dispersion. The slab is Mo64, with its lowest 32 atoms held, in a cell of 1.12 nm² by 22.5 Å, with a dipole correction. Its k-mesh is 2×2 shifted for structures and 3×3 for energies, which are extrapolated from a Gaussian smearing of 0.2 eV. Each energy had a search for lower electronic states. rev-vdW-DF2's also tested for a magnet, and the other methods have spin only where it found one. In a bond or a structure the slab's atoms are marked (s) and the layer's (l), and z is from the slab's highest atom under the layer alone. Atoms count as bonded within 1.22 times the sum of their covalent radii plus 0.1 Å, and hollows of different stacking aren't told apart. Wavenumbers are with the slab held still, so by the reduced mass the stretch of a bond to one of its atoms is too low, by up to about half where that atom is much the lighter. The layer is held still too, so the stretch of a heavy atom's bond to one of its light atoms can be several times too low. The layer's copies are spectators, and whatever the equation names is added to them. Every structure has that same count, which stay whole on the slab but are arranged anew, and its energy is taken against the layer alone, as its own search arranged it, which needn't be the lowest way. What is added can squeeze the spectators into the rest of a small cell, which can cost more than on a wide face at this coverage. Only a metal atom that is added, bare or in a complex, may bond to spectators, and not if one of its ligands is their like. Any other bond to one counts as another species, and so as another step. Whether such a layer would form, or last at a process's temperature, isn't tested here.", "the_layer_alone_in_rev-vdW-DF2": {"copies_by_their_bonds": {"C to 2 Mo (×4); H to 1 Mo": 1, "C to 1 Mo; C to 2 Mo (×2); C to 3 Mo; H to 1 Mo (×2)": 1}}, "known_errors": ["Against 9 binding energies of H, O and small molecules on Ru, Rh and Ir, derived from measurements, the mean absolute error was 0.33 eV (29% of the mean size) in rev-vdW-DF2, 0.49 (43%) in r²SCAN+rVV10, 0.33 (29%) in optB88-vdW and 0.29 (25%) in RPBE. In rev-vdW-DF2, all of them were too strong. RPBE's error is mostly that of NH₃ and two alkanes, which it binds too weakly or not at all. In rev-vdW-DF2, 7 differences between them of over 0.2 eV (0.61 on average) were 25% off, and 100% had the right sign. So rev-vdW-DF2 missed our pass mark (0.2 eV and 25%, with differences under 50% off and 85% right in sign). Trends between faces are barely tested. No measured case had a halogen, a precursor or a large ligand, or was on Mo or a compound.", "That check is of clean faces. Among spectators only two values were checked, water's binding among O on Ru and CO's barrier to burning among O on Rh (with 0.44 of a layer, against the measured 0.5), and the mean absolute error was 0.18 eV (20% of the mean size) in rev-vdW-DF2, 0.33 (37%) in r²SCAN+rVV10, 0.18 (21%) in optB88-vdW and 0.27 (30%) in RPBE. These are too few for a pass.", "A lower arrangement may exist. A fragment that is no step's reactant has seldom had such a start.", "Of 161 random states and tops on covered faces, a search twice as long from another seed found one lower by over 0.1 eV for 29 (18%), by 1.12 eV at most, and only a higher one for 25. It found one for 1 of the 2 that had none.", "In 14 random cases with no spin in the narrower cells, VASP's r²SCAN+rVV10 gave the saddles' heights over their two ends within 0.008 eV of this program's on average (1.0% of their mean size), and 0.04 eV at worst."], "search": "The learned potential PET-MAD relaxed 72 starts, and then 32 changes to the lowest. Some were set aside, as it bonded to a spectator (7 starts); a spectator broke up (4 starts); it broke up (2 starts). Another learned potential relaxed the lowest again. DFT relaxed 4 of the proposed structures.", "reaction": "2 CH4(g) → C2H5* + 1.5 H2(g)", "its_energy_eV": {"covered": {"rev-vdW-DF2": 0.58, "r²SCAN+rVV10": 0.56, "optB88-vdW": 0.64, "RPBE": 1.58, "range": "1.02 eV, 121% of their mean size (0.08 eV without RPBE)", "signs": "agree"}, "clean": {"rev-vdW-DF2": 0.4, "r²SCAN+rVV10": 0.38, "optB88-vdW": 0.49, "RPBE": 1.32}}, "rise_from_the_clean_face_eV": {"rev-vdW-DF2": 0.18, "r²SCAN+rVV10": 0.18, "optB88-vdW": 0.15, "RPBE": 0.26, "range": "0.11 eV, 57% of their mean size (0.03 eV without RPBE)", "signs": "agree"}, "in_rev-vdW-DF2": {"bonded": "C to 3 Mo; H to 1 Mo (×2); C to 1 Mo", "bonded_on_the_clean_face": "C to 3 Mo; H to 1 Mo (×3); C to 1 Mo", "bonds_to_the_slab_Å": {"C1–Mo(s)": [2.27, 2.46, 2.49], "H3–Mo(s)": [2.15], "C4–Mo(s)": [2.56], "H7–Mo(s)": [2.08]}, "own_bonds_Å": {"C1–H2": 1.13, "C1–H3": 1.14, "C1–C4": 1.52, "C4–H5": 1.1, "C4–H6": 1.1, "C4–H7": 1.15}, "bader_charge_e": -0.53, "bader_charges_e": {"C1": -0.43, "H2": -0.04, "H3": -0.03, "C4": -0.02, "H5": 0.02, "H6": 0.02, "H7": -0.06}, "work_function_eV": {"the_layer_alone": 3.87, "with_it": 3.52}, "wavenumbers_cm-1": "136 160 238 255 279 397 624 924 954 1008 1135 1165 1271 1316 1379 1500 2390 2550 2596 2950 3015", "to_the_nearest_spectators_Å": ["H7–H(l) 2.12", "H5–H(l) 2.47"], "structure_Å": "C1 0.00 0.00 1.66; H2 0.01 1.10 1.93; H3 -1.06 -0.32 1.93; C4 1.00 -0.76 2.52; H5 0.52 -1.48 3.18; H6 1.66 -0.09 3.09; H7 1.73 -1.42 1.91; Mo(s) 0.32 1.67 -0.15; Mo(s) 1.23 -0.87 -0.03; Mo(s) -1.50 -0.78 -0.12; H(l) 3.84 -1.25 2.00; H(l) -0.94 -3.39 2.60"}, "run_times": ["a search for a fragment's layers with the learned potential PET-MAD (114 atoms): 840 s on 16 vCPUs (AMD EPYC).", "anneals by molecular dynamics, and relaxations with a learned potential, and not DFT (84 atoms): 120 s on one shared H100.", "relaxations with a learned potential, and not DFT, 2 runs (84 to 91 atoms): 2 s each on one shared H100.", "rev-vdW-DF2 relaxation of a slab in our DFT code, 9 runs (84 to 91 atoms): 74 to 408 s each on 16 vCPUs (AMD EPYC, Intel Xeon).", "rev-vdW-DF2 single point on a slab in our DFT code, with a search for lower electronic states, 4 runs (84 to 91 atoms): 33 to 496 s each on 16 vCPUs (AMD EPYC).", "a search for a fragment's poses with the learned potential PET-MAD (71 atoms): 98 s on 16 vCPUs (AMD EPYC).", "a search for a fragment's poses among spectators with the learned potential PET-MAD (91 atoms): 245 s on 16 vCPUs (Intel Xeon).", "r²SCAN+rVV10 single point on a slab in our DFT code, with a search for lower electronic states, 2 runs (84 to 91 atoms): 180 to 206 s each on 16 vCPUs (AMD EPYC, Intel Xeon).", "optB88-vdW single point on a slab in our DFT code, with a search for lower electronic states, 2 runs (84 to 91 atoms): 49 to 70 s each on 16 vCPUs (AMD EPYC).", "RPBE single point on a slab in our DFT code, with a search for lower electronic states, 2 runs (84 to 91 atoms): 57 to 65 s each on 16 vCPUs (AMD EPYC, Intel Xeon).", "rev-vdW-DF2 force constants of an adsorbate by finite differences in our DFT code, 2 runs (91 atoms): 343 to 730 s each on 16 vCPUs (Intel Xeon)."]}